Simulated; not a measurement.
{"formula": "Ca2(SO4)2·H2O", "space_group": "C2", "property": "elastic stiffness", "method": {"name": "r²SCAN, from the stresses under small strains with the atoms relaxed, at 0 K", "program": "dft", "known_error": "In our tests of r²SCAN on semiconductors and insulators without moments, the bulk modulus was typically 6% from the measured one (167 crystals), and the shear modulus 4%, mostly too high (57)."}, "notes": ["The remaining notes are on the crystal's structure and ground state.", "The gap in r²SCAN is typically 20 to 30% too narrow, by our tests."], "caution": "Some of these results are doubtful; see the notes after them.", "structure": {"cell": {"a": 17.414, "b": 6.92, "c": 12.015, "beta": 133.45}, "sites": [["Ca", "2a", 0, 0, 0], ["Ca", "2b", 0, 0.5064, 0.5], ["Ca", "4c", 0.1623, 0.1624, 0.4455], ["Ca", "4c", 0.1644, 0.7091, 0.9285], ["H", "4c", 0.0285, 0.4258, 0.085], ["H", "4c", 0.1753, 0.0158, 0.7008], ["H", "4c", 0.2363, 0.8765, 0.6838], ["S", "4c", 0.0795, 0.6703, 0.3047], ["S", "4c", 0.0862, 0.1908, 0.8098], ["S", "4c", 0.2472, 0.5054, 0.7465], ["O", "2a", 0, 0.3419, 0], ["O", "4c", 0.0128, 0.1099, 0.8198], ["O", "4c", 0.0089, 0.7161, 0.139], ["O", "4c", 0.0113, 0.6754, 0.3375], ["O", "4c", 0.0219, 0.2452, 0.6484], ["O", "4c", 0.128, 0.4794, 0.3361], ["O", "4c", 0.1475, 0.3554, 0.9151], ["O", "4c", 0.1924, -0.009, 0.6408], ["O", "4c", 0.1658, 0.0406, 0.8569], ["O", "4c", 0.1653, 0.8145, 0.4003], ["O", "4c", 0.1704, 0.3894, 0.6066], ["O", "4c", 0.1876, 0.1273, 0.2629], ["O", "4c", 0.179, 0.8811, 0.116], ["O", "4c", 0.1835, 0.6282, 0.7586]], "relaxed_in": "r²SCAN", "starting_structure": "a measured one from the Crystallography Open Database"}, "values": {"bulk_modulus_GPa": null, "shear_modulus_GPa": null, "young_modulus_GPa": null, "poisson_ratio": null, "elastically_stable": null, "elastic_constants_GPa": null, "density_g_per_cm3": 2.75}, "measured": ["Measured: density 2.731 g/cm³ (bassanite, from X-ray cell).", "Measured: density 2.71 g/cm³ (bassanite, from X-ray cell)."], "ground_state": {"method": "r²SCAN", "program": "dft", "energy_above_hull_meV_per_atom": 9, "magnetic_order": "none"}, "notes_on_the_results": {"notes": ["A strain of about 1% moves atoms by up to 0.32 Å, too far for the stresses to be taken as linear in it, so there are no reliable elastic constants. The crystal is very soft along that motion, or unstable. Atoms of the site H1, counting that element's sites in the structure's order, move furthest, one of them roughly along [122], under the strain ε₂ = −1%, ε₄ = +1.5% (x along a and y in the plane of a and b).", "A linear fit to the stresses all the same gives, in GPa, C₁₁ = 111, C₁₂ = 29.5, C₁₃ = 46.9, C₂₂ = 99.3, C₂₃ = 39.6, C₃₃ = 102, C₄₄ = 35.8, C₅₅ = 38.2, C₆₆ = 28.7, C₁₅ = 6.6, C₂₅ = 0.6, C₃₅ = 8.9, C₄₆ = −2.5 (atoms relaxed under strains of about 1%, x along a and y in the plane of a and b). Hill's mean of those gives a bulk modulus of 60.0 GPa and a shear modulus of 33.2 GPa. These numbers may be far off, and don't count as results.", "The remaining notes are on the crystal's structure and ground state.", "The crystal's relaxation moved far from the starting structure."]}, "run_times": {"this_property": ["r²SCAN relaxation in a fixed cell for the elastic constants, 8 runs (45 atoms, 45 k-points): from 58 s (6 steps) to 2.3 min (8 steps) on 16 vCPUs (AMD EPYC), summing to 12 min."]}}